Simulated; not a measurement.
{"formula": "AgCuF3", "space_group": "C2/c", "property": "effective masses", "method": {"name": "r²SCAN without spin–orbit coupling or phonons, as the bare bands' conductivity masses, averaged over each edge's carriers at 300 K", "program": "The DFT code and BoltzTraP2 26.3.1", "known_error": "We have no test on magnets or on bands as narrow as its electrons' and holes', whose masses depend strongly on the functional, and whose real carriers often hop as small polarons."}, "notes": ["A carrier's mass is the harmonic mean over directions.", "The distance to the next band is the least at one k-point, among the states within 0.1 eV of the edge.", "The moments are held in their order, which a real crystal may have lost at 300 K. Another order, even of nearly the same energy, can halve or double a heavy mass.", "The remaining notes are on the crystal's structure and ground state.", "r²SCAN can choose the wrong magnetic order, or give one to a crystal that really has none."], "caution": "Some of these results are doubtful; see the notes after them.", "values": {"electron_mass_mₑ": 5.0, "electron_masses_by_direction_mₑ": {"normal to the bc plane": 2.4, "along b": 11, "along c": 12}, "electron_density_of_states_mass_mₑ": 11, "effective_density_of_conduction_states_at_300_K_per_cm3": 8.6e+20, "distance_to_the_next_conduction_band_of_its_spin_eV": 0.0, "hole_mass_mₑ": 5.6, "hole_masses_by_direction_mₑ": {"along b": 4.4, "at 2° from c": 5.4, "at 2° from the normal to the bc plane": 8.0}, "hole_density_of_states_mass_mₑ": 14, "effective_density_of_valence_states_at_300_K_per_cm3": 1.3e+21, "distance_to_the_next_valence_band_of_its_spin_eV": 0.0}, "structure": {"cell": {"a": 9.457, "b": 5.813, "c": 5.581, "beta": 125.6}, "sites": [["Ag", "4e", 0, 0.2423, 0.25], ["Cu", "4c", 0.25, 0.25, 0], ["F", "4e", 0, 0.8016, 0.25], ["F", "8f", 0.2303, 0.4208, 0.694]], "relaxed_in": "r²SCAN", "starting_structure": "a calculated one from the Materials Project"}, "ground_state": {"method": "r²SCAN", "program": "dft", "energy_above_hull_meV_per_atom": 0, "magnetic_order": "antiferromagnetic", "kind_of_order_is_decided_in_this_method": false}, "notes_on_the_results": {"notes": ["HSE06 puts a band edge in another valley, so the masses may differ from these.", "The gap of these bands, 1.34 eV, is well under HSE06's, 3.86, but HSE06 can overstate the gaps of such compounds, so either may be the nearer.", "The magnetic cell is twice as large as the crystal's primitive cell. That folds the bands, so the next band can be the same one, brought from another wavevector.", "The interpolation failed our checks on a uniform k-mesh of 200 points, so these masses are from one of 540, with any finer points near the band edges.", "The remaining notes are on the crystal's structure and ground state.", "The crystal's relaxation began in space group R-3c with 10 atoms in the primitive cell, and didn't keep that symmetry.", "The magnetic order is undecided, since the states that were compared may fill their orbitals differently.", "Against the structure on which the magnetic orders were first compared, the lowest one's relaxation strains the crystal by up to 4.0% and shifts atoms by up to 0.28 Å.", "Without a U, the gap in r²SCAN of a compound with moments on an open d shell can be several times too narrow."]}, "run_times": {"this_property": ["r²SCAN single point with band energies, 19 runs (20 atoms, 392 k-points, spin-polarised): from 35 s (bands at 2 k-points) to 1.7 min (bands at 261 k-points) on 16 vCPUs (AMD EPYC), summing to 23 min.", "BoltzTraP2, band interpolation and Boltzmann transport (20 atoms, 14 bands, 703 irreducible k-points): 37 s on 4 vCPUs (AMD EPYC).", "BoltzTraP2, band interpolation and Boltzmann transport (20 atoms, 14 bands, 2,155 irreducible k-points): 2.8 min on 32 vCPUs (AMD EPYC).", "Together these used 7.7 vCPU-hours."]}}